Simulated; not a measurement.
{"formula": "ScPd2Sn", "space_group": "Fm-3m", "property": "surface energy and work function", "of": {"face": "(1 1 1)", "terminations": ["Sc, with Pd at 0.94 Å beneath it as cut", "Pd, with Sn at 0.94 Å beneath it as cut"]}, "method": {"name": "r²SCAN on a slab", "program": "dft", "known_error": "In our r²SCAN tests, work functions were 0.2 eV too low on average and up to 0.7 (37 faces of 16 crystals), and five elements' mean surface energies within 21% of measurement; compounds' are untested."}, "notes": ["The surface stress is rough: in our test on one face of a metal, it went from 0.8 to 1.9 N/m with the mesh and the thickness.", "The cut breaks 21.6 Sc–Pd (2.83 Å), 16.2 Pd–Pd (3.27 Å), 16.2 Sc–Sn (3.27 Å) and 10.8 Pd–Sn (2.83 Å) bonds per nm², for the two new faces together.", "The slab's two sides differ, so its energy and stress are their means, and any pair of numbers is in the order of the terminations.", "The slab is bare and stoichiometric. A learned potential (PET-OMat) chose its cut and starting positions, from which r²SCAN relaxed it, with its middle held. A reconstruction may have been missed, and no other thickness was tried.", "The values leave out spin–orbit coupling."], "structure": {"cell": {"a": 6.539}, "sites": [["Sc", "4a", 0, 0, 0], ["Pd", "8c", 0.25, 0.25, 0.25], ["Sn", "4b", 0.5, 0.5, 0.5]], "relaxed_in": "r²SCAN", "starting_structure": "a measured one from the Crystallography Open Database", "slab": {"atoms": 16, "thickness_A": 15.1, "surface_cell": {"a": 4.62, "b": 4.62, "gamma": 120.0}}}, "values": {"mean_surface_energy_J_per_m2": 1.42, "work_function_eV": [2.84, 4.18], "mean_tensile_surface_stress_averaged_over_directions_N_per_m": 1.5, "outer_atoms_move_out_from_slab_middle_A": [{"Sc": -0.17}, {"Pd": -0.38}]}, "ground_state": {"method": "r²SCAN", "program": "dft", "energy_above_hull_meV_per_atom": 0, "magnetic_order": "none"}, "notes_on_the_results": {"notes": ["Another cut of this face gives 1.41 J/m²."]}, "run_times": {"this_property": ["The learned potential PET-OMat, first guess at the structure, which DFT may not use (4 atoms): 8 s on 4 vCPUs (Intel Xeon).", "The learned potential PET-OMat, screening and relaxations of candidate slabs, 3 runs (at most 112 atoms): from 25 s (1 face) to 56 s (8 faces) on 16 vCPUs, summing to 1.9 min.", "r²SCAN relaxation in a fixed cell (28 atoms, 48 k-points, cell with vacuum, 5 steps): 5.1 min on 4 vCPUs (Intel Xeon Platinum 8375C).", "r²SCAN single point, 3 runs: from 48 s (4 atoms, 3,132 k-points) to 3.5 min (28 atoms, 108 k-points, cell with vacuum) on 4 vCPUs, summing to 5.9 min.", "r²SCAN relaxation in a fixed cell, 4 runs (cell with vacuum): from 10 s (16 atoms, 64 k-points, 5 steps) to 88 s (32 atoms, 40 k-points, 4 steps) on 16 vCPUs, summing to 2.7 min.", "r²SCAN single point, 3 runs: from 52 s (4 atoms, 2,592 k-points) to 70 s (16 atoms, 144 k-points, cell with vacuum) on 4 vCPUs (Intel Xeon), summing to 3.0 min.", "r²SCAN single point, 4 runs: from 15 s (20 atoms, 144 k-points, cell with vacuum) to 44 s (40 atoms, 72 k-points, cell with vacuum) on 16 vCPUs (AMD EPYC), summing to 1.9 min.", "Together these used 2.7 vCPU-hours.", "These runs were for 5 cuts of its faces together."]}}